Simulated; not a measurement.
{"formula": "AgAl3As2Se2", "space_group": "P-4m2", "property": "orbital make-up of the electronic states", "method": {"name": "r²SCAN, with Löwdin's projections of the states", "program": "our DFT code", "known_error": "In our tests on 61 crystals, our DFT code and VASP agreed within 0.05 eV on a centre and 1 point on a share nine times in ten, but another choice of orbitals often changes a share by 10 to 60% of itself, and typically moves a centre by 0.1 eV, or by 0.3 for an early metal's d and 0.7 for a metal's p."}, "notes": ["Our DFT code projects the states on free atoms' orbitals, made orthogonal by Löwdin's method, and our own script averages over energy, so counts and shares are approximate.", "A shell's centre is the mean energy of the middle 80% of its filled states, over all its element's atoms, and its marks are the means around their 10% and 90% points. Its count includes its share of the bonds, so a formally empty shell has one too.", "Energies are from the valence-band top, and states are counted down to −12 eV, or −17 for Al 3p, As 4s, As 4p and Se 4p. A shell may have gaps between its marks, so its centre is a mean and needn't be a level. Weight in a distant band can pull a mark far out, and the centre too.", "The shares of the highest filled and the lowest empty state are means over any states that are degenerate with them. Those within 0.3 eV can differ, since a flatter band nearby can outweigh that state.", "These states are calculated without spin–orbit coupling, which would split Se 4p.", "The remaining notes are on the crystal's structure and ground state.", "r²SCAN puts Cu's and Ag's filled d levels too high, so such a compound's gap is typically 0.6 to 1.1 eV too narrow, and can close."], "caution": "Some of these results are doubtful; see the notes after them.", "values": {"filled_shells": {"Ag 4d": {"electrons_per_atom": 9.9, "centre_eV": -3.22, "lower_mark_eV": -4.3, "upper_mark_eV": -1.5}, "Al 3p": {"electrons_per_atom": 1.7, "centre_eV": null, "lower_mark_eV": null, "upper_mark_eV": -1.6}, "As 4s": {"electrons_per_atom": 1.4, "centre_eV": -11.05, "lower_mark_eV": -11.7, "upper_mark_eV": -7.7}, "As 4p": {"electrons_per_atom": 3.9, "centre_eV": -2.84, "lower_mark_eV": -5.6, "upper_mark_eV": -1.1}, "Se 4p": {"electrons_per_atom": 4.7, "centre_eV": -3.04, "lower_mark_eV": -5.4, "upper_mark_eV": -0.7}}, "shares_within_0.3_eV_of_the_valence_band_top_percent": {"Se 4p": 61, "Ag 4d": 18, "As 4p": 17, "Al 3p": 1, "the rest": 2}, "shares_within_0.3_eV_of_the_conduction_band_bottom_percent": {"Al 3p": 43, "As 4s": 10, "As 4p": 4, "Se 4p": 1, "the rest": 41}, "shares_of_the_highest_filled_state_percent": {"Se 4p": 53, "As 4p": 30, "Ag 4d": 15, "the rest": 2}, "shares_of_the_lowest_empty_state_percent": {"As 4s": 10, "Al 3p": 9, "As 4p": 1, "the rest": 79}}, "structure": {"cell": {"a": 3.989, "c": 11.961}, "sites": [["Ag", "1a", 0, 0, 0], ["Al", "1d", 0, 0, 0.5], ["Al", "2f", 0.5, 0.5, 0.2621], ["As", "2g", 0, 0.5, 0.3806], ["Se", "2g", 0, 0.5, 0.8536]], "relaxed_in": "r²SCAN", "starting_structure": "a calculated one, made by putting other elements into a structure from the Materials Project or the Crystallography Open Database and relaxing it with the learned potential PET-OMat"}, "ground_state": {"method": "r²SCAN", "program": "our DFT code", "energy_above_hull_meV_per_atom": 18, "magnetic_order": "none"}, "notes_on_the_results": {"notes": ["Part of Al 3p lies far down, among the s bands, which pull its lower mark down to −12.3 eV, and can pull its centre too, which comes out at −5.05 eV, so neither is given as a value.", "The rest of the states lies in shells that aren't named, such as most elements' outer s, or in no orbital, as between the atoms. At the conduction-band bottom it is so large that the named shells are a poor description. Most metals' empty p shells aren't projected on, so their neighbours' counts and shares take in part of that weight."]}, "run_times": {"this_property": ["Our DFT code, r²SCAN single point with density of states (8 atoms, 147 k-points, 980-point k-mesh for the density of states): 13 s on 16 vCPUs (AMD EPYC)."]}}